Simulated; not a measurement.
{"formula": "La2MgPd4Ga3", "space_group": "P-4m2", "property": "orbital make-up of the electronic states", "method": {"name": "r²SCAN, with Löwdin's projections of the states", "program": "our DFT code", "known_error": "In our tests on 61 crystals, our DFT code and VASP agreed within 0.05 eV on a centre and 1 point on a share nine times in ten, but another choice of orbitals often changes a share by 10 to 60% of itself, and typically moves a centre by 0.1 eV, or by 0.3 for an early metal's d and 0.7 for a metal's p."}, "notes": ["Our DFT code projects the states on free atoms' orbitals, made orthogonal by Löwdin's method, and our own script averages over energy, so counts and shares are approximate.", "A shell's centre is the mean energy of the middle 80% of its filled states, over all its element's atoms, and its marks are the means around their 10% and 90% points. Its count includes its share of the bonds, so a formally empty shell has one too.", "Energies are from the Fermi level, and states are counted down to −12 eV, or −17 for La 5d, Ga 4s and Ga 4p. A shell may have gaps between its marks, so its centre is a mean and needn't be a level. Weight in a distant band can pull a mark far out, and the centre too.", "Densities of states are of both spins, and are converged to about 5%, except beside narrow peaks and in dips. Those at the Fermi level are averaged over about 0.1 eV, so beside a steep edge they take in its tail.", "The rest of the states lies in shells that aren't named, such as most elements' outer s, or in no orbital, as between the atoms. Most metals' empty p shells aren't projected on, so their neighbours' counts and shares take in part of that weight.", "The d shell of La is wide enough to take in part of the neighbours' states, so its weight in the filled states and at the Fermi level can be too high.", "The f shell of La is empty in the free atom, so its count is mixed in from other states, and its weight in the filled states and at the Fermi level depends much on the projection."], "values": {"filled_shells": {"La 5d": {"electrons_per_atom": 2.0, "centre_eV": -2.36, "lower_mark_eV": -6.2, "upper_mark_eV": -0.2}, "La 4f": {"electrons_per_atom": 0.2, "centre_eV": -1.89, "lower_mark_eV": -4.4, "upper_mark_eV": -0.2}, "Pd 4d": {"electrons_per_atom": 9.3, "centre_eV": -3.43, "lower_mark_eV": -4.5, "upper_mark_eV": -2.3}, "Ga 4s": {"electrons_per_atom": 1.2, "centre_eV": -6.6, "lower_mark_eV": -7.9, "upper_mark_eV": -1.7}, "Ga 4p": {"electrons_per_atom": 2.2, "centre_eV": -2.6, "lower_mark_eV": -4.7, "upper_mark_eV": -0.3}}, "states_at_the_fermi_level_per_eV_per_atom": 0.63, "mean_states_per_eV_per_atom_in_ranges_from_the_fermi_level": {"−1.5 to 0 eV": 0.46, "−0.3 to 0 eV": 0.65, "0 to 0.3 eV": 0.74, "0 to 1.5 eV": 0.59}, "shares_at_the_fermi_level_percent": {"Ga 4p": 36, "La 5d": 30, "Pd 4d": 16, "La 4f": 4, "Ga 4s": 3, "the rest": 11}, "states_at_the_fermi_level_per_eV_per_atom_of_its_element": {"La 5d": 0.95, "La 4f": 0.11, "Pd 4d": 0.25, "Ga 4s": 0.06, "Ga 4p": 0.75}}, "structure": {"cell": {"a": 4.338, "c": 10.632}, "sites": [["La", "2g", 0, 0.5, 0.2593], ["Mg", "1a", 0, 0, 0], ["Pd", "1c", 0.5, 0.5, 0.5], ["Pd", "1d", 0, 0, 0.5], ["Pd", "2g", 0, 0.5, 0.8602], ["Ga", "1b", 0.5, 0.5, 0], ["Ga", "2g", 0, 0.5, 0.6218]], "relaxed_in": "r²SCAN", "starting_structure": "a calculated one from the Alexandria database"}, "ground_state": {"method": "r²SCAN", "program": "our DFT code", "energy_above_hull_meV_per_atom": 22, "magnetic_order": "none"}, "notes_on_the_results": {"notes": ["Within 1.5 eV of the Fermi level the density of states, per eV and atom and averaged over about 0.1 eV, is highest (0.84) at +0.30 eV. It stays above half of that from −0.78 to +1.03 eV. Within 1.5 eV of the Fermi level it is lowest (0.27) at −1.20 eV."]}, "run_times": {"this_property": ["Our DFT code, r²SCAN single point with density of states (10 atoms, 256 k-points, 1,575-point k-mesh for the density of states): 27 s on 16 vCPUs (AMD EPYC)."]}}